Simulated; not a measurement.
{"material": "amorphous Nb₂O₅", "defect": "N in place of O", "method": "These results are calculated by density functional theory, in the hybrid HSE06 unless a key names another functional. The film is modelled by 6 periodic cells, with no surface, which were chosen from 8 for a low energy and a wide gap. First the learned potential PET-MAD-S 1.6 quenched them from the melt at about 60 K/ps, with springs to keep hot anions from pairing. r²SCAN then aged each by keeping whichever of over 100 local disturbances lowered it, and r²SCAN+rVV10 relaxed it to zero stress. Plain r²SCAN then relaxed its atoms once more. Each site is a random O atom of a cell. The film only relaxes about the defect, and isn't melted or annealed with it, so an impurity that was there during growth may be bonded otherwise. Our plane-wave PAW DFT code relaxed each charge at fixed volume and spin, first in r²SCAN (500 eV) from distorted starts and from the neighbouring charges' structures, and then in HSE06 (450 eV) from the best of those, at Γ. Spin–orbit coupling and zero-point motion are left out. Charged cells have Kumagai and Oba's correction, and vertical levels that of Gake et al., both in our own code, with the film's dielectric constants from perturbation theory in r²SCAN, at Γ in one to three of its cells.", "known_error": "In our tests, mostly on vacancies, H and main-group guests in oxides and nitrides, a site's thermodynamic level in HSE06 moved by 0.05 eV in VASP at the same structures (root mean square), by 0.2 in a cell four times as large, and by 0.2 with 60% more starts, which moved a mean of six sites by 0.1. Most hardly moved, and a few by 1 eV or more. Those starts moved HSE06's vertical levels by 0.4 eV, and formation energies in both HSE06 and r²SCAN by 0.2, apart from two sites in Si₃N₄. Where we compared them, HSE06's gaps of such cells lay from about 1.5 eV under measured ones (SiO₂ and AlN) to about 1 over (Nb₂O₅), so whether a level near an edge is in a real film's gap isn't settled.", "check_against_measurements": "In HSE06, eleven vertical levels in amorphous oxides were 0.9 eV from measured absorption, photoemission and detrapping energies (root mean square), which misses our bar of 0.6, though an absorption also has the attraction that these leave out. The error in a change was 1.2 eV, against 2.1 for predicting none. HSE06's thermodynamic levels in two silicate glasses failed against redox potentials in melts: under 80% of pairs were in order, and changes were worse than predicting none. A melt compensates each charge and these cells don't, and the errors follow the defect's charge, by about 1 eV for each unit.", "warnings": ["Some of these results are doubtful; see the notes after them."], "definitions": "A level is the Fermi level at which two relaxed charges are equal in energy, whatever barrier lies between them. A vertical level keeps the atoms of its first charge, and has no attraction between electron and hole. Each method's edges are its own highest filled and lowest empty levels of the same cell with nothing added. They can be tail states, and they and the film's own traps can lie on the miscoordinated atoms that a fast quench leaves. U is the level at which a charge gains an electron less that at which it loses one. It is given only at sites where every carrier is on or beside the defect, so its mean needn't be the difference of the mean levels. A carrier counts as spread if under about half of it lies in a sphere of 15 atoms' volume. So small a cell can't hold a shallow, hydrogen-like state. A state with no unpaired electron is spin-restricted. Each method has its own state of each charge, which is the lowest that it found, except that one with a spread carrier has to be 0.7 eV lower to count, and one with a carrier trapped elsewhere 0.5 eV. Charges that weren't tried can be lower, as the film itself can trap further carriers. A bond is any contact within 0.45 Å of the covalent radii's sum that no third atom bridges at over 80°. Formation energies have the Fermi level at the method's own valence edge, and exchange atoms with N₂ molecules and O₂ molecules. They leave out what the glass itself gained, where undoing the defect shows a gain. An atom's spin or share is that in its Voronoi cell.", "charges_tried": ["+1", "0", "−1"], "site": "6 of 6", "place_angstrom": [8.76, 3.35, 3.97], "bonds_of_the_O_that_was_there_in_r2scan": "Nb at 2.00, Nb at 2.09, Nb at 2.10 Å", "the_host_cells_atoms_by_number_of_bonds_in_r2scan": {"Nb": {"5": 9, "6": 20, "7": 1}, "O": {"2": 53, "3": 22}}, "structure_before_relaxing_made_from_the_r2scan_host": {"lattice_angstrom": [[11.808, 0.078, 0.172], [0.081, 12.061, 0.189], [0.17, 0.193, 11.564]], "positions_angstrom": {"Nb1": [1.4, 2.1, 8.36], "Nb2": [10.5, 6.53, 1.92], "Nb3": [9.65, 1.28, 10.69], "Nb4": [4.35, 5.59, 1.29], "Nb5": [10.53, -0.18, 7.41], "Nb6": [2.66, 8.62, 11.53], "Nb7": [7.25, 11.59, 5.54], "Nb8": [3.78, 3.42, 11.04], "Nb9": [8.13, 6.07, 8.19], "Nb10": [0.38, 10.86, 0.09], "Nb11": [7.42, 11.78, 2.17], "Nb12": [10.66, 3.67, 7.76], "Nb13": [3.9, 12.07, 6.89], "Nb14": [3.47, 6.8, 9.14], "Nb15": [1.7, 10.19, 8.16], "Nb16": [0.68, 6.82, 7.58], "Nb17": [5.21, 10.24, 10.02], "Nb18": [7.76, 9.81, 8.14], "Nb19": [9.31, 5.23, 4.68], "Nb20": [3.85, 11.84, 0.8], "Nb21": [2.68, 10.87, 4.25], "Nb22": [6.18, 6.66, 3.49], "Nb23": [5.4, 8.5, 6.5], "Nb24": [10.26, 8.27, 10.38], "Nb25": [0.39, 8.08, 4.06], "Nb26": [10.78, 11.49, 3.69], "Nb27": [6.91, 3.83, 10.69], "Nb28": [8.99, 3.09, 1.9], "Nb29": [7.23, 8.33, 1.03], "Nb30": [9.76, 2.01, 5.07], "O31": [9.65, 0.31, 9.01], "O32": [8.76, 11.16, 7.08], "O33": [6.53, 8.37, 2.99], "O34": [4.56, 5.55, 3.13], "O35": [7.86, 4.0, 0.78], "O36": [9.3, 9.25, 8.92], "O37": [8.95, 4.15, 8.1], "O38": [3.13, 1.52, 7.48], "O39": [3.54, 11.09, 2.6], "O40": [8.52, 8.05, 11.17], "O41": [2.12, 8.45, 7.82], "O42": [8.92, 11.32, 3.78], "O43": [4.06, 8.52, 9.94], "O44": [11.63, 10.32, 7.73], "O45": [5.38, 2.93, 10.02], "O46": [1.07, 11.57, 3.88], "O47": [8.59, 12.14, 0.4], "O48": [10.52, 1.47, 3.41], "O49": [10.65, 0.1, 5.48], "O50": [1.2, 9.24, 1.0], "O51": [7.39, 7.77, 7.79], "O52": [10.42, 3.85, 5.63], "O53": [1.55, 10.18, 10.07], "O54": [5.68, 9.51, 8.2], "O55": [1.85, -0.2, 0.31], "O56": [0.6, 7.28, 5.76], "O57": [7.88, 1.55, 2.22], "O58": [11.63, 7.89, 9.05], "O59": [11.06, 9.59, 4.28], "O60": [0.93, 3.16, 7.03], "O61": [9.0, 7.5, 2.02], "O62": [0.61, 0.41, 8.04], "O63": [2.15, 5.81, 8.1], "O64": [5.83, 7.07, 5.28], "O65": [11.31, 5.48, 7.65], "O66": [4.27, 9.58, 5.63], "O67": [11.33, 2.8, 9.3], "O68": [7.06, 9.7, 6.09], "O69": [6.43, 11.58, 3.91], "O70": [2.22, 11.02, 6.42], "O71": [6.16, 9.24, 11.4], "O72": [7.09, 10.8, 9.58], "O73": [10.04, 2.34, 0.6], "O74": [3.72, 12.33, 5.03], "O75": [10.76, 6.7, 0.09], "O76": [7.69, 5.64, 3.65], "O77": [3.58, 10.91, 8.48], "O78": [8.21, 2.59, 10.23], "O79": [10.92, 9.77, 11.18], "O80": [10.13, 4.73, 2.36], "O81": [9.44, 6.61, 9.2], "O82": [2.89, 4.44, 0.81], "O83": [3.63, 1.73, 0.57], "O84": [8.56, 5.84, 6.23], "O85": [6.29, 6.77, 12.87], "O86": [10.43, 6.61, 4.22], "O87": [5.85, 12.08, 6.72], "O88": [8.09, 1.23, 5.4], "O89": [7.86, 10.03, 1.57], "O90": [5.8, 11.97, 1.4], "O91": [12.19, 7.25, 2.57], "O92": [4.55, 7.18, 7.61], "O93": [3.89, 10.16, 11.7], "O94": [3.44, 7.24, 1.1], "O95": [5.35, 4.08, 0.52], "O96": [11.53, 12.59, 11.05], "O97": [1.99, 9.0, 4.07], "O98": [11.13, 11.21, 1.91], "O99": [4.16, 5.46, 10.14], "O100": [2.41, 2.93, 9.84], "O101": [6.97, 5.29, 9.54], "O102": [1.99, 7.28, 10.41], "O103": [4.86, 12.02, 10.57], "O104": [10.28, 1.85, 7.01], "N105": [8.76, 3.35, 3.97]}}, "gap_in_hse06_ev": 4.32, "gap_in_r2scan_ev": 3.23, "levels": [{"charges": "+1/0", "above_valence_edge_in_hse06_ev": 2.95, "below_conduction_edge_in_hse06_ev": 1.37, "above_valence_edge_in_r2scan_ev": 1.91}, {"charges": "0/−1", "above_valence_edge_in_hse06_ev": 1.74, "below_conduction_edge_in_hse06_ev": 2.57, "above_valence_edge_in_r2scan_ev": 1.02}, {"charges": "+1/−1", "above_valence_edge_in_hse06_ev": 2.35, "below_conduction_edge_in_hse06_ev": 1.97, "above_valence_edge_in_r2scan_ev": 1.47}], "vertical_levels": [{"from_charge": "0", "to_charge": "+1", "above_valence_edge_in_hse06_ev": -0.06, "below_conduction_edge_in_hse06_ev": 4.38, "notes_on_hse06": ["Here it lies within the valence band."]}, {"from_charge": "0", "to_charge": "−1", "above_valence_edge_in_hse06_ev": 3.0, "below_conduction_edge_in_hse06_ev": 1.32}, {"from_charge": "−1", "to_charge": "0", "above_valence_edge_in_hse06_ev": 0.54, "below_conduction_edge_in_hse06_ev": 3.77}], "u_by_charge_in_hse06_ev": {"0": -1.2}, "states_in_hse06": [{"charge": "+1", "unpaired_electrons": 0, "carriers": "on or beside the defect", "lowest_of_the_charges_tried_at_fermi_levels": "below 2.35 eV", "formation_energy_in_hse06_ev": 2.12, "formation_energy_in_r2scan_ev": 3.15, "correction_included_in_hse06_ev": -0.02, "bonds_of_the_added_N": "O at 1.37, Nb at 2.05, Nb at 2.12, Nb at 2.15 Å", "new_bonds_between_anions": ["O57–N105 at 1.37 Å"], "other_minima": [{"uncorrected_energy_over_this_in_hse06_ev": 0.71, "unpaired_electrons": 0}], "unpaired_electrons_tried_in_either_method": [0, 2], "starts": {"HSE06": 2, "r²SCAN": 16}, "largest_force_ev_per_angstrom": 0.024, "relaxed_positions_of_atoms_that_moved_over_0.15_angstrom": {"Nb1": [2.1, 2.15, 8.19], "Nb3": [10.14, 1.92, 10.42], "Nb5": [10.28, -0.09, 7.41], "Nb8": [3.9, 3.42, 11.17], "Nb11": [7.28, 11.62, 2.27], "Nb12": [10.85, 3.77, 7.58], "Nb13": [4.05, 11.93, 6.67], "Nb15": [1.77, 10.4, 8.2], "Nb16": [0.75, 6.97, 7.5], "Nb21": [2.44, 10.97, 4.22], "Nb27": [7.0, 3.73, 10.76], "Nb28": [8.94, 2.93, 2.07], "O31": [9.68, 0.54, 8.99], "O33": [6.65, 8.48, 2.94], "O34": [4.57, 5.7, 3.1], "O35": [7.87, 3.8, 0.83], "O37": [9.13, 4.15, 7.99], "O38": [3.58, 1.58, 7.18], "O39": [3.32, 11.14, 2.58], "O41": [1.98, 8.64, 7.75], "O42": [8.77, 11.21, 3.85], "O44": [11.68, 10.74, 7.93], "O45": [5.48, 2.81, 10.2], "O46": [0.87, 11.73, 3.84], "O47": [8.18, 13.12, 1.82], "O48": [10.24, 1.47, 3.3], "O57": [7.45, 2.95, 3.37], "O60": [1.03, 3.15, 7.14], "O62": [1.31, 0.58, 8.46], "O64": [5.73, 7.22, 5.19], "O65": [11.41, 5.55, 7.48], "O66": [4.35, 9.74, 5.88], "O67": [11.18, 3.03, 9.38], "O74": [3.75, 12.28, 4.89], "O89": [7.91, 10.15, 1.34], "O90": [5.64, 11.87, 1.46], "O96": [11.31, 12.49, 11.1], "O100": [2.66, 3.05, 9.78], "O101": [7.07, 5.13, 9.55], "O104": [10.47, 1.86, 6.95], "N105": [8.53, 3.33, 4.12]}}, {"charge": "0", "unpaired_electrons": 1, "carriers": "on or beside the defect", "formation_energy_in_hse06_ev": 5.07, "formation_energy_in_r2scan_ev": 5.06, "bonds_of_the_added_N": "Nb at 2.07, Nb at 2.11, Nb at 2.13 Å", "atoms_with_most_spin": [{"atom": "N105", "spin": 0.83}], "other_minima": [{"uncorrected_energy_over_this_in_hse06_ev": 0.79, "unpaired_electrons": 1, "carriers": "some trapped elsewhere in the film"}], "unpaired_electrons_tried_in_either_method": [1], "starts": {"HSE06": 3, "r²SCAN": 13}, "largest_force_ev_per_angstrom": 0.016, "relaxed_positions_of_atoms_that_moved_over_0.15_angstrom": {"Nb7": [7.22, 11.7, 5.73], "Nb26": [10.94, 11.52, 3.66], "Nb28": [8.93, 3.18, 1.72], "O35": [7.8, 4.12, 0.63], "O40": [8.57, 8.18, 11.21], "O42": [9.15, 11.47, 3.42], "O46": [1.21, 11.57, 3.96], "O48": [10.87, 1.48, 3.56], "O57": [7.83, 1.66, 2.11], "O69": [6.66, 11.62, 4.01], "O80": [10.15, 4.71, 2.15], "O87": [5.83, 12.21, 6.83], "O98": [11.41, 11.25, 1.91], "O103": [4.98, 11.95, 10.63], "N105": [8.9, 3.32, 3.82]}}, {"charge": "−1", "unpaired_electrons": 0, "lowest_of_the_charges_tried_at_fermi_levels": "above 2.35 eV", "formation_energy_in_hse06_ev": 6.82, "formation_energy_in_r2scan_ev": 6.08, "correction_included_in_hse06_ev": 0.01, "bonds_of_the_added_N": "Nb at 1.92, Nb at 2.02, Nb at 2.06 Å", "unpaired_electrons_tried_in_either_method": [0, 2], "starts": {"HSE06": 2, "r²SCAN": 10}, "largest_force_ev_per_angstrom": 0.03, "relaxed_positions_of_atoms_that_moved_over_0.15_angstrom": {"Nb7": [7.23, 11.71, 5.73], "O42": [9.12, 11.37, 3.46], "O48": [10.76, 1.47, 3.48], "O69": [6.63, 11.56, 4.01], "O75": [10.82, 6.87, 0.1], "O80": [10.22, 4.71, 1.97], "O86": [10.35, 6.47, 4.1], "O87": [5.82, 12.19, 6.83], "O98": [11.39, 11.26, 1.93], "O103": [4.96, 11.94, 10.64], "N105": [8.91, 3.39, 3.88]}}], "notes_on_the_results": {"warnings": ["A later check found that this learned potential's quench tends to leave Nb₂O₅ too open. We haven't tested how that affects the defects."]}}